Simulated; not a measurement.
{"formula": "SrZnAsH", "space_group": "P3m1", "property": "effective masses", "method": {"name": "r²SCAN without spin–orbit coupling or phonons, as the bare bands' conductivity masses, averaged over each edge's carriers at 300 K", "program": "The DFT code and BoltzTraP2 26.3.1", "known_error": "In our tests against HSE06 with spin–orbit coupling, r²SCAN's mean masses were 8% off for the electrons of 12 semiconductors and 13% off for the holes of nine, which were mostly too light."}, "notes": ["A carrier's mass is the harmonic mean over directions.", "The distance to the next band is the least at one k-point, among the states within 0.1 eV of the edge.", "The remaining notes are on the crystal's structure and ground state.", "The gap in r²SCAN is typically 20 to 30% too narrow, by our tests."], "caution": "Some of these results are doubtful; see the notes after them.", "values": {"electron_mass_mₑ": 0.22, "electron_masses_by_direction_mₑ": {"in the ab plane": 0.16, "along c": 1.2}, "electron_density_of_states_mass_mₑ": 0.49, "effective_density_of_conduction_states_at_300_K_per_cm3": 8.5e+18, "conduction_bottom_at": "Γ", "distance_to_the_next_conduction_band_eV": 1.35, "hole_mass_mₑ": 0.54, "hole_masses_by_direction_mₑ": {"in the ab plane": 0.48, "along c": 0.74}, "hole_density_of_states_mass_mₑ": 0.52, "effective_density_of_valence_states_at_300_K_per_cm3": 9.4e+18, "valence_top_at": "A", "distance_to_the_next_valence_band_eV": 0.12}, "structure": {"cell": {"a": 4.209, "c": 4.834}, "sites": [["Sr", "1a", 0, 0, 0], ["Zn", "1b", "1/3", "2/3", 0.4469], ["As", "1c", "2/3", "1/3", 0.5597], ["H", "1b", "1/3", "2/3", 0.0929]], "relaxed_in": "r²SCAN", "starting_structure": "a calculated one from the Alexandria database"}, "ground_state": {"method": "r²SCAN", "program": "dft", "energy_above_hull_meV_per_atom": 0, "magnetic_order": "none"}, "notes_on_the_results": {"notes": ["The conduction band comes within 0.02 eV of its bottom at A too.", "HSE06 puts a band edge in another valley, so the masses may differ from these."]}, "run_times": {"this_property": ["r²SCAN single point with band energies, 5 runs (4 atoms, 144 k-points): from 10 s (bands at 282 k-points) to 13 s (bands at 320 k-points) on 4 vCPUs (Intel Xeon), summing to 56 s.", "BoltzTraP2, band interpolation and Boltzmann transport (4 atoms, 4 bands, 595 irreducible k-points): 11 s on 4 vCPUs (Intel Xeon).", "Together these used 4.5 vCPU-minutes."]}}